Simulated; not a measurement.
{"formula": "CuAu", "space_group": "C2/m", "property": "relaxed structure and formation energy", "method": {"name": "r²SCAN", "program": "our DFT code", "known_error": "On alloys and other crystals with few anions or none in our tests, it missed measured formation enthalpies by 0.05 eV per atom and volumes by 1.5% on average. Its competing phases and elements may have used any of our builds. Put on one zero, their energies agreed within 0.13 meV per atom in nine of ten, but about one magnetic run in fifty ended in another state."}, "notes": ["A learned potential took the relaxation's first steps, and DFT finished it. No distortion of lower symmetry was looked for, except any that an order of spins or orbitals brings, so the crystal may be unstable against one.", "The values with spin–orbit coupling rest on a further run, with no atom moved. All the others leave it out. In our tests on six compounds, our DFT code and VASP differed by 0.01 eV per atom on average in the coupling's effect on the formation energy.", "The hull is built from a list of measured and predicted phases of these elements, in the same method. Most of those were relaxed by a learned potential and then loosely by DFT, which in a few left the potential's cell as it was.", "In our tests the cohesive energies of 22 transition metals missed by 0.4 eV per atom on average, and a compound carries its elements' errors in proportion.", "The states at the Fermi level are averaged over about 0.1 eV.", "The formation energy is relative to fcc Cu and fcc Au."], "values": {"formation_energy_eV_per_atom": -0.039, "energy_above_hull_meV_per_atom": 16, "cohesive_energy_eV_per_atom": 3.7, "band_gap_eV": 0.0, "states_at_fermi_level_per_eV_per_atom": 0.25, "unenhanced_sommerfeld_coefficient_mJ_per_K2_per_mol_of_atoms": 0.59, "density_g_per_cm3": 14.89, "volume_Å3_per_atom": 14.53, "magnetic_order": "none", "formation_energy_with_spin_orbit_eV_per_atom": -0.05, "band_gap_with_spin_orbit_eV": 0.0, "states_at_fermi_level_with_spin_orbit_per_eV_per_atom": 0.26, "dimensions_of_bonding": 3, "is_polar": false, "nearest_neighbours_Å": {"Cu–Cu": 2.56, "Cu–Au": 2.68}, "neighbours": {"Cu": "4 Cu (2 at 2.56 and 2 at 2.79 Å) and 7 Au (2 at 2.68, 3 at 2.69 and 2 at 2.71 Å)", "Au": "7 Cu (2 at 2.68, 3 at 2.69 and 2 at 2.71 Å) and 5 Au (2 at 2.79, 1 at 2.93 and 2 at 2.99 Å)"}, "lowest_mixture_of_other_formulas": [{"formula": "Cu4Au3", "space_group": "Immm", "share_of_atoms": 0.583, "formation_energy_eV_per_atom": -0.046, "structure_is_from": "Alexandria"}, {"formula": "Cu2Au3", "space_group": "I4/mmm", "share_of_atoms": 0.417, "formation_energy_eV_per_atom": -0.05, "structure_is_from": "Alexandria"}], "energy_above_that_mixture_meV_per_atom": 8}, "measured": ["Measured on AuCu (tetra-auricupride, P4/mmm): density 15.03 g/cm³.", "Measured on AuCu (phase not stated): formation enthalpy -4.46 kcal/mol (298.15 K).", "Measured on AuCu (P4/mmm): formation enthalpy -18 kJ/mol (320 K).", "Measured on AuCu (P4/mmm): formation enthalpy -18 kJ/mol.", "Measured on CuAu (P4/mmm): volume 14.39 Å³/atom (diffraction)."], "structure": {"cell": {"a": 9.441, "b": 2.792, "c": 4.582, "beta": 105.77}, "sites": [["Cu", "4i", 0.1402, 0, 0.3518], ["Au", "4i", 0.3881, 0, 0.1682]], "relaxed_in": "r²SCAN", "before_relaxation": {"source": "a calculated one from the Alexandria database", "space_group": "C2/m", "cell": {"a": 9.542, "b": 2.951, "c": 4.521, "beta": 108.69}, "sites": [["Cu", "4i", 0.1382, 0, 0.3532], ["Au", "4i", 0.3868, 0, 0.1664]]}}, "notes_on_the_results": {"notes": ["The crystal lies 16 meV per atom above another structure of this formula, a measured one (COD 9004223) in space group P4/mmm. That structure has a formation energy of −0.055 eV per atom and 14.5 Å³ per atom, and is listed with 2 atoms in its primitive cell. On its own mesh of k-points, that structure's gap is zero in r²SCAN.", "No lower state came from starting with parallel spins."]}, "run_times": {"relaxation_and_ground_state": ["The learned potential PET-MAD, first guess at the structure, which DFT may not use (4 atoms): 21 s on 4 vCPUs (Intel Xeon).", "Our DFT code, r²SCAN single point, 4 runs (4 atoms): from 14 s (160 k-points, spin-polarised) to 23 s (600 k-points, spin-polarised, light settings) on 4 vCPUs (Intel Xeon), summing to 72 s.", "Our DFT code, r²SCAN relaxation (4 atoms, 640 k-points, 8 steps): 33 s on 4 vCPUs (Intel Xeon).", "Our DFT code, r²SCAN relaxation (4 atoms, 3,888 k-points, 6 steps): 33 s on 16 vCPUs (Intel Xeon).", "Our DFT code, r²SCAN single point with band energies (4 atoms, 960 k-points, bands at 914 k-points): 11 s on 16 vCPUs (Intel Xeon).", "Our DFT code, r²SCAN single point with density of states (4 atoms, 2,496 k-points): 18 s on 16 vCPUs (Intel Xeon).", "Our DFT code, r²SCAN+SOC single point with density of states (4 atoms, 2,496 k-points): 39 s on 16 vCPUs (AMD EPYC).", "Together these used 35 vCPU-minutes."]}}